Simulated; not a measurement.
{"formula": "Mn2FePd8", "space_group": "C2/m", "property": "altermagnetism and spin splitting", "method": {"name": "r²SCAN", "program": "dft", "known_error": "Its classing of a given order agreed with a second analysis for all 137 antiferromagnets in our tests, so it is as sure as the calculated order and structure."}, "notes": ["In the calculated order, spins are opposed in all of the Mn–Mn pairs at 2.88 Å and in none of the Fe–Mn pairs at 3.86 Å. The real crystal's pattern can be another.", "The remaining notes are on the crystal's structure and ground state.", "r²SCAN puts the magnetic metals Cr, Fe and Co too low in energy beside many of their compounds, so one that has been made can seem unstable, most of all where that element is among its competing phases.", "r²SCAN can give a metal moments that are too large, or that the real one lacks, and can choose the wrong order."], "values": {"is_altermagnet": false, "largest_spin_moment_within_a_sphere_μB": 4.13}, "structure": {"cell": {"a": 13.873, "b": 3.969, "c": 6.102, "beta": 105.64}, "sites": [["Mn", "4i", 0.2759, 0, 0.3547], ["Fe", "2a", 0, 0, 0], ["Pd", "4i", 0.0951, 0, 0.4516], ["Pd", "4i", 0.1784, 0, 0.914], ["Pd", "4i", 0.3596, 0, 0.812], ["Pd", "4i", 0.4573, 0, 0.2684]], "relaxed_in": "r²SCAN", "starting_structure": "a calculated one from the Alexandria database"}, "ground_state": {"method": "r²SCAN", "program": "dft", "energy_above_hull_meV_per_atom": 24, "magnetic_order": "antiferromagnetic"}, "notes_on_the_results": {"notes": ["It isn't an altermagnet, since a translation takes one spin's atoms to the other's, which makes the two spins' bands the same at every k-point. None of the orders that were searched is one."]}}